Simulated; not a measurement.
{"formula": "FeCoP", "space_group": "P-62m", "property": "electric field gradients and quadrupole couplings", "method": {"name": "r²SCAN", "program": "dft", "known_error": "In our tests on 74 crystals, none a known magnet or with a U, 83 quadrupole couplings lay typically 10% from the measured ones, but small ones can be far off, and in four salts with nearly degenerate d orbitals Fe's Mössbauer splittings were mostly 1.6 to 3 times too large."}, "notes": ["The gradients are for atoms at rest. Vzz is the tensor's principal value of largest size. A coupling is the size of eQVzz/h, for the isotope's tabulated quadrupole moment Q (Stone, IAEA, INDC(NDS)-0833, 2021). A site's number counts its element's sites in the structure's order.", "The gradients are those of the magnetic state, whose order, uneven filling of the orbitals or slight distortion can give a site a gradient or an asymmetry that the structure's symmetry forbids. Where it makes a site's atoms differ, the largest is given. An NQR line leaves out the hyperfine field of that order, which would split it.", "The remaining notes are on the crystal's structure and ground state.", "r²SCAN puts the magnetic metals Cr, Fe and Co too low in energy beside many of their compounds, so one that has been made can seem unstable, most of all where that element is among its competing phases.", "r²SCAN can give a metal moments that are too large, or that the real one lacks, and can choose the wrong order."], "caution": "Some of these results are doubtful; see the notes after them.", "values": {"sites": {"Fe": {"Vzz_1e21_V_per_m2": -1.38, "asymmetry": 0.05}, "Co": {"Vzz_1e21_V_per_m2": 7.38, "asymmetry": 0.91, "Vzz_axis": "at right angles to c", "isotope": "59Co", "quadrupole_coupling_size_MHz": 75.0, "highest_NQR_line_MHz": 14.6}, "P1": {"Vzz_1e21_V_per_m2": -2.22, "asymmetry": 0.0}, "P2": {"Vzz_1e21_V_per_m2": 5.19, "asymmetry": 0.0}}}, "structure": {"cell": {"a": 5.68, "c": 3.444}, "sites": [["Fe", "3f", 0.2573, 0, 0], ["Co", "3g", 0.5976, 0, 0.5], ["P", "1b", 0, 0, 0.5], ["P", "2c", "1/3", "2/3", 0]], "relaxed_in": "r²SCAN", "starting_structure": "a calculated one from the Open Quantum Materials Database"}, "ground_state": {"method": "r²SCAN", "program": "dft", "energy_above_hull_meV_per_atom": 126, "magnetic_order": "ferromagnetic"}, "notes_on_the_results": {"notes": ["By Löwdin's projections, Co's d orbitals hold 7.91 electrons, and dxy + dx²−y² − (dxz + dyz)/2 − dz² is +0.18, with z along the axis of Vzz. These counts move charge from anions to cations, so they compare only between sites with like neighbours, and to about 0.03 electron. A positive imbalance makes Vzz more positive, but uneven p orbitals, which aren't counted, often outweigh it.", "At Fe, P1 and P2, a coarser mesh of k-points may change the gradient by up to a quarter, or by 0.04 × 10²¹ V/m² where it is small.", "Where the asymmetry is near 1, Vzz's sign and axis say little.", "The remaining notes are on the crystal's structure and ground state.", "The crystal lies 126 meV per atom above another structure of this formula, one from the Materials Project in space group Pnma."]}, "run_times": {"this_property": ["r²SCAN single point with electric field gradients, 2 runs (9 atoms, spin-polarised): 46 s (2,299 k-points) and 2.8 min (5,400 k-points) on 16 vCPUs.", "r²SCAN single point (9 atoms, 1,134 k-points, spin-polarised): 4.1 min on 4 vCPUs (Intel Xeon).", "Together these used 74 vCPU-minutes."]}}